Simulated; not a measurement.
{"formula": "CaCu2Al3", "space_group": "P6/mmm", "property": "electric field gradients and quadrupole couplings", "method": {"name": "r²SCAN", "program": "dft", "known_error": "In our tests on 74 crystals, 83 quadrupole couplings of various elements lay typically 10% from the measured ones, and within 25% four times in five, though small ones can be far off."}, "notes": ["The gradients are for atoms at rest. Vzz is the tensor's principal value of largest size. A coupling is the size of eQVzz/h, for the isotope's tabulated quadrupole moment Q (Stone, IAEA, INDC(NDS)-0833, 2021)."], "caution": "Some of these results are doubtful; see the notes after them.", "structure": {"cell": {"a": 5.384, "c": 4.047}, "sites": [["Ca", "1a", 0, 0, 0], ["Cu", "2c", "1/3", "2/3", 0], ["Al", "3g", 0.5, 0, 0.5]], "relaxed_in": "r²SCAN", "starting_structure": "a calculated one from the Alexandria database"}, "values": {"sites": {"Ca": {"Vzz_1e21_V_per_m2": 1.41, "asymmetry": 0.0, "isotope": "43Ca", "quadrupole_coupling_size_MHz": 1.39, "highest_NQR_line_MHz": 0.299}, "Cu": {"Vzz_1e21_V_per_m2": -0.9, "asymmetry": 0.0, "Vzz_axis": "along c", "isotope": "63Cu", "quadrupole_coupling_size_MHz": 4.81, "highest_NQR_line_MHz": 2.41}, "Al": {"Vzz_1e21_V_per_m2": -1.01, "asymmetry": 0.4, "isotope": "27Al", "quadrupole_coupling_size_MHz": 3.58, "highest_NQR_line_MHz": 1.04}}}, "ground_state": {"method": "r²SCAN", "program": "dft", "energy_above_hull_meV_per_atom": 0, "magnetic_order": "none"}, "notes_on_the_results": {"notes": ["By Löwdin's projections, Cu's d orbitals hold 9.72 electrons, and dxy + dx²−y² − (dxz + dyz)/2 − dz² is +0.06, with z along the axis of Vzz. These counts move charge from anions to cations, so they compare only between sites with like neighbours, and to about 0.03 electron. A positive imbalance makes Vzz more positive, but uneven p orbitals, which aren't counted, often outweigh it.", "At Ca and Al, a coarser mesh of k-points may change the gradient by up to a quarter, or by 0.04 × 10²¹ V/m² where it is small."]}, "run_times": {"this_property": ["r²SCAN single point with electric field gradients, 2 runs (6 atoms): 14 s (2,304 k-points) and 21 s (4,500 k-points) on 4 vCPUs (AMD EPYC).", "r²SCAN single point (6 atoms, 972 k-points): 9 s on 4 vCPUs (AMD EPYC).", "Together these used 2.9 vCPU-minutes."]}}